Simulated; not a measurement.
{"formula": "SrMgZn", "space_group": "P2_1/c", "property": "Bader charges", "method": {"name": "r²SCAN, with Bader's analysis of the density", "program": "our DFT code", "known_error": "In our tests on over 100 crystals, our DFT code's and VASP's mean charges of an element differed by 0.01 e in the median, and by about 0.3 e at most, in perchlorates, where our DFT code's match a calculation with all the electrons."}, "notes": ["A Bader charge is not an oxidation state: in a salt it's usually smaller, and in an alloy it also counts how the atoms share the space.", "Our own script averages the atoms' charges, and gives any maximum of the density on a bond between two like atoms of a non-metal or metalloid to those atoms.", "Electrons between the atoms, as in an electride, count as an atom's unless the density has a maximum there."], "caution": "The crystal's structure or ground state is in some doubt; see the notes after the results.", "values": {"mean_charges_e": {"Sr": 1.25, "Mg": 0.65, "Zn": -1.9}, "mean_basin_volumes_Å3": {"Sr": 22.9, "Mg": 19.8, "Zn": 41.2}}, "structure": {"cell": {"a": 6.887, "b": 6.092, "c": 8.602, "beta": 111.53}, "sites": [["Sr", "4e", 0.1756, 0.1079, 0.3715], ["Mg", "4e", 0.416, 0.6064, 0.303], ["Zn", "4e", 0.188, 0.6016, 0.5281]], "relaxed_in": "r²SCAN", "starting_structure": "a calculated one from the Alexandria database"}, "ground_state": {"method": "r²SCAN", "program": "our DFT code", "energy_above_hull_meV_per_atom": 25, "magnetic_order": "none"}, "notes_on_the_results": {"notes": ["The remaining notes are on the crystal's structure and ground state.", "Another structure of this formula, one built by analogy with a form of SrMgPt, in space group P4/nmm, lies 20 meV per atom below the crystal."]}, "run_times": {"this_property": ["Our DFT code, r²SCAN single point with Bader charges (12 atoms, 270 k-points): 26 s on 16 vCPUs (Intel Xeon)."]}}